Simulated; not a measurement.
{"formula": "C10H10N2", "space_group": "Fdd2", "property": "band gap", "method": {"name": "HSE06, without phonons or spin–orbit coupling, but for the values that name the coupling", "program": "dft", "known_error": ""}, "structure": {"cell": {"a": 13.01, "b": 19.165, "c": 6.258}, "sites": [["C", "8a", 0, 0, 0], ["C", "8a", 0, 0, 0.2273], ["C", "16b", 0.011, 0.0644, 0.3342], ["C", "16b", 0.0202, 0.1194, 0.9887], ["C", "16b", 0.0205, 0.1238, 0.2147], ["C", "16b", 0.0273, 0.185, 0.8602], ["H", "16b", 0.0118, 0.0652, 0.5081], ["H", "16b", 0.0288, 0.1744, 0.2897], ["H", "16b", 0.0449, 0.2861, 0.3758], ["H", "16b", 0.0397, 0.1733, 0.6918], ["H", "16b", 0.0893, 0.2185, 0.9186], ["N", "16b", 0.011, 0.0596, 0.8849]], "relaxed_in": "r²SCAN+rVV10", "starting_structure": "a measured one from the Crystallography Open Database"}, "values": {"band_gap_eV": 3.98, "gap_type": "direct", "valence_top_at": "Γ", "conduction_bottom_at": "Γ", "least_direct_gap_eV": 3.98, "band_gap_with_spin_orbit_eV": 3.99}, "ground_state": {"method": "r²SCAN+rVV10", "program": "dft", "energy_above_hull_meV_per_atom": 147, "band_gap_eV": 3.09, "magnetic_order": "none"}, "notes_on_the_results": {"notes": ["The gap with spin–orbit coupling is HSE06's, plus the 0.01 eV that the coupling adds to the gap in r²SCAN on this structure."]}, "run_times": {"this_property": ["HSE06 single point with band energies (44 atoms, 12 k-points, bands at 5 k-points): 39 s on 16 vCPUs (Intel Xeon).", "r²SCAN single point (44 atoms, 24 k-points): 23 s on 4 vCPUs (Intel Xeon).", "r²SCAN single point (44 atoms, 96 k-points): 14 s on 16 vCPUs (Intel Xeon).", "r²SCAN single point with band energies, 3 runs (44 atoms, 24 k-points): from 6 s (bands at 46 k-points) to 15 s (bands at 20 k-points) on 16 vCPUs, summing to 30 s.", "r²SCAN+SOC single point with band energies (44 atoms, 24 k-points, with a search for the band edges over many further k-points): 32 s on 16 vCPUs (AMD EPYC).", "Together these used 32 vCPU-minutes.", "Of these, the runs added for a study of the band edges with spin–orbit coupling (methods run: r²SCAN, r²SCAN+SOC) used 22 vCPU-minutes.", "A calculation may also rest on runs that weren't added for it."]}}